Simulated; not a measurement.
{"formula": "TlV4O8", "space_group": "Cm", "property": "effective masses", "method": {"name": "r²SCAN+U without spin–orbit coupling or phonons, as the bare bands' conductivity masses, averaged over each edge's carriers at 300 K", "program": "The DFT code and BoltzTraP2 26.3.1"}, "notes": ["A carrier's mass is the harmonic mean over directions.", "The distance to the next band is the least at one k-point, among the states within 0.1 eV of the edge.", "A density-of-states mass is that of one band with both spins which would hold as many carriers.", "The moments are held in their order, which a real crystal may have lost at 300 K. Another order, even of nearly the same energy, can halve or double a heavy mass.", "These masses can depend strongly on the U, and with the same U two codes differed by a quarter in one of our tests. Real carriers in such a crystal may hop as small polarons, which are left out.", "Coordinates of k are in the reciprocal axes of the conventional cell.", "The remaining notes are on the crystal's structure and ground state.", "In our tests on oxides, the gap in r²SCAN with a U missed measured ones by 0.5 eV on average, and was about as often too wide as too narrow.", "r²SCAN+U can choose the wrong magnetic order, or give one to a crystal that really has none."], "caution": "Some of these results are doubtful; see the notes after them.", "values": {"electron_mass_mₑ": 5.3, "electron_masses_by_direction_mₑ": {"along b": 3.4, "along a": 6.2, "normal to the ab plane": 9.2}, "electron_density_of_states_mass_mₑ": 4.5, "effective_density_of_conduction_states_at_300_K_per_cm3": 2.4e+20, "conduction_bottom_at": "zone-boundary point k = (0, 0, 0.5)", "distance_to_the_next_conduction_band_of_its_spin_eV": 0.01, "distance_to_the_conduction_bottom_of_the_other_spin_eV": 0.79, "hole_mass_mₑ": 7.4, "hole_masses_by_direction_mₑ": {"along b": 3.9, "at 6° from the normal to the ab plane": 8.1, "at 6° from a": 47}, "hole_density_of_states_mass_mₑ": 8.0, "effective_density_of_valence_states_at_300_K_per_cm3": 5.7e+20, "valence_top_at": "near k = (1, 0.3, 0)", "distance_to_the_next_valence_band_of_its_spin_eV": 0.07, "distance_to_the_valence_top_of_the_other_spin_eV": 1.67}, "structure": {"cell": {"a": 13.935, "b": 3.034, "c": 9.821, "beta": 134.46}, "sites": [["Tl", "2a", 0, 0, 0], ["V", "2a", 0.1547, 0, 0.8076], ["V", "2a", 0.3392, 0, 0.4928], ["V", "2a", 0.6542, 0, 0.492], ["V", "2a", 0.8389, 0, 0.1724], ["O", "2a", 0.0313, 0, 0.3555], ["O", "2a", 0.2905, 0, 0.6263], ["O", "2a", 0.3333, 0, 0.2958], ["O", "2a", 0.3437, 0, 0.0452], ["O", "2a", 0.659, 0, 0.6839], ["O", "2a", 0.6608, 0, 0.9553], ["O", "2a", 0.7005, 0, 0.3522], ["O", "2a", 0.9584, 0, 0.6258]], "relaxed_in": "r²SCAN+U (U = 1 eV on V)", "starting_structure": "a calculated one from the Alexandria database"}, "ground_state": {"method": "r²SCAN+U", "program": "dft", "energy_above_hull_meV_per_atom": 2, "magnetic_order": "ferromagnetic"}, "notes_on_the_results": {"notes": ["HSE06 puts the valence top near k = (1, 0.4, 0), so the holes' masses may differ from these.", "The gap of these bands, 0.42 eV, is well under HSE06's, 1.43, but HSE06 can overstate the gaps of such compounds, so either may be the nearer.", "The real crystal may be a metal, without these band edges."], "on_the_method": {"known_error": "We have no test on magnets or on bands as narrow as its electrons' and holes', whose masses depend strongly on the functional and the U, and whose real carriers often hop as small polarons."}}, "run_times": {"this_property": ["r²SCAN+U single point with band energies, 6 runs (13 atoms, 320 k-points, spin-polarised): from 17 s (bands at 95 k-points) to 77 s (bands at 320 k-points) on 16 vCPUs, summing to 4.7 min.", "BoltzTraP2, band interpolation and Boltzmann transport (13 atoms, 6 bands, 544 irreducible k-points): 10 s on 4 vCPUs (AMD EPYC).", "Together these used 76 vCPU-minutes."]}}